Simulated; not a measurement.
{"fragment": "H", "formula": "H", "covered_by": "F*, 24 in the cell, or 17.2 a nm²", "face": "Al₃Ta(110)", "about": "Part of a network of reactions for the thermal atomic layer deposition of Al3Ta on itself. The slab was cut from the crystal at rev-vdW-DF2's lattice (a = 3.846, c = 8.550 Å), and is 8.1 Å thick, with its lowest 57% of atoms held and Al outermost. In rev-vdW-DF2 it had the lowest surface energy of 23 endings of 9 low-index faces that aren't polar, each in its smallest cell, at chemical potentials midway between those of the film's equilibria with its two neighbouring solids. In rev-vdW-DF2's tests of this slab with Cl, CO and an adatom, a finer k-mesh than the energies' moved an energy of adsorption by up to 0.01 eV (0.7%), a wider cell (where the site was the same) by 0.01 eV (0.6%), and more held layers by 0.04 eV (2.3%), where the percentages are of those energies' mean size.", "method": "Plane-wave PAW DFT in our DFT code. rev-vdW-DF2 made the structures and vibrations, from starts that learned potentials proposed, and r²SCAN+rVV10, optB88-vdW and RPBE are single points on those structures. optB88-vdW is close kin to rev-vdW-DF2, so their agreement shows little. RPBE has no dispersion, so it binds large fragments too weakly, to the slab and to each other. A star marks what is adsorbed. Energies are electronic, with no zero-point energy unless they say so. PET-MAD ran with D3 dispersion. The slab is Al66Ta18, with its lowest 48 atoms held, in a cell of 1.40 nm² by 22.5 Å, with a dipole correction. Its k-mesh is 2×2 shifted for structures and 3×3 for energies, which are extrapolated from a Gaussian smearing of 0.2 eV. Each energy had a search for lower electronic states. rev-vdW-DF2's also tested for a magnet, and the other methods have spin only where it found one. In a bond or a structure the slab's atoms are marked (s) and the layer's (l), and z is from the slab's highest atom under the layer alone. Atoms count as bonded within 1.22 times the sum of their covalent radii plus 0.1 Å, and hollows of different stacking aren't told apart. Wavenumbers are with the slab held still, so by the reduced mass the stretch of a bond to one of its atoms is too low, by up to about half where that atom is much the lighter. The layer is held still too, so the stretch of a heavy atom's bond to one of its light atoms can be several times too low. The layer's copies are spectators, and whatever the equation names is added to them. Every structure has that same count, which stay whole on the slab but are arranged anew, and its energy is taken against the layer alone, as its own search arranged it, which needn't be the lowest way. What is added can squeeze the spectators into the rest of a small cell, which can cost more than on a wide face at this coverage. Only a metal atom that is added, bare or in a complex, may bond to spectators, and not if one of its ligands is their like. Any other bond to one counts as another species, and so as another step. Whether such a layer would form, or last at a process's temperature, isn't tested here.", "the_layer_alone_in_rev-vdW-DF2": {"copies_by_their_bonds": {"F to 2 Al": 17, "F to 2 Al and 1 Ta": 3, "F to 3 Al": 2, "F to 1 Al and 1 Ta": 2}, "it_rebuilds_the_face": "It moves atoms of the slab by up to about 1.6 Å."}, "known_errors": ["Against 9 binding energies of H, O and small molecules on Ru, Rh and Ir, derived from measurements, the mean absolute error was 0.33 eV (29% of the mean size) in rev-vdW-DF2, 0.49 (43%) in r²SCAN+rVV10, 0.33 (29%) in optB88-vdW and 0.29 (25%) in RPBE. In rev-vdW-DF2, all of them were too strong. RPBE's error is mostly that of NH₃ and two alkanes, which it binds too weakly or not at all. In rev-vdW-DF2, 7 differences between them of over 0.2 eV (0.61 on average) were 25% off, and 100% had the right sign. So rev-vdW-DF2 missed our pass mark (0.2 eV and 25%, with differences under 50% off and 85% right in sign). Trends between faces are barely tested. No measured case had a halogen, a precursor or a large ligand, or was on Mo or a compound.", "That check is of clean faces. Among spectators only two values were checked, water's binding among O on Ru and CO's barrier to burning among O on Rh (with 0.44 of a layer, against the measured 0.5), and the mean absolute error was 0.18 eV (20% of the mean size) in rev-vdW-DF2, 0.33 (37%) in r²SCAN+rVV10, 0.18 (21%) in optB88-vdW and 0.27 (30%) in RPBE. These are too few for a pass.", "A lower arrangement may exist. A fragment that is no step's reactant has seldom had such a start.", "Of 161 random states and tops on covered faces, a search twice as long from another seed found one lower by over 0.1 eV for 29 (18%), by 1.12 eV at most, and only a higher one for 25. It found one for 1 of the 2 that had none.", "In 14 random cases with no spin in the narrower cells, VASP's r²SCAN+rVV10 gave the saddles' heights over their two ends within 0.008 eV of this program's on average (1.0% of their mean size), and 0.04 eV at worst."], "search": "The learned potential PET-MAD relaxed 124 starts, and then 128 changes to the lowest. Some were set aside, as one of the slab's atoms left its site (47 starts); it bonded to a spectator (2 starts). Another learned potential relaxed the lowest again. DFT relaxed 5 of the proposed structures.", "reaction": "0.5 H2(g) → H*", "its_energy_eV": {"covered": {"r²SCAN+rVV10": -0.95, "optB88-vdW": -0.79, "RPBE": -0.63, "signs": "agree"}, "clean": {"rev-vdW-DF2": 0.06, "r²SCAN+rVV10": 0.05, "optB88-vdW": 0.05, "RPBE": 0.14}}, "rise_from_the_clean_face_eV": {"rev-vdW-DF2": -0.86, "r²SCAN+rVV10": -1.0, "optB88-vdW": -0.84, "RPBE": -0.78, "range": "0.22 eV, 25% of their mean size (0.16 eV without RPBE)", "signs": "agree"}, "in_rev-vdW-DF2": {"bonded": "H to 1 Al and 1 Ta", "bonded_on_the_clean_face": "H to 2 Al", "bonds_to_the_slab_Å": {"H1–Al(s)": [1.76], "H1–Ta(s)": [1.82]}, "bader_charge_e": -0.76, "work_function_eV": {"the_layer_alone": 4.95, "with_it": 4.87}, "wavenumbers_cm-1": "749 947 1766", "to_the_nearest_spectators_Å": ["H1–F(l) 2.33", "H1–F(l) 2.37", "H1–F(l) 2.38"], "structure_Å": "H1 0.00 0.00 -1.27; Ta(s) 0.80 -1.20 -2.39; Al(s) 1.09 0.18 0.10; F(l) -0.76 -2.18 -0.99; F(l) 0.89 1.97 -0.31; F(l) -2.13 -0.33 -0.28"}, "doubts": ["Some of these results are doubtful; see the notes after them."], "notes_on_the_results": {"doubts": ["H*, with the layer, moves an atom of the slab by about 1.68 Å, so it doesn't simply lie on the face as that was cut.", "The layer itself may not last. In rev-vdW-DF2 a structure of it in which one of the slab's atoms left its site lay 0.58 eV lower, and was set aside."]}, "run_times": ["a search for a fragment's layers with the learned potential PET-MAD (114 atoms): 6,255 s on 16 vCPUs (AMD EPYC).", "anneals by molecular dynamics, and relaxations with a learned potential, and not DFT (108 atoms): 144 s on one shared H100.", "relaxations with a learned potential, and not DFT, 2 runs (108 to 109 atoms): 2 s each on one shared H100.", "rev-vdW-DF2 relaxation of a slab in our DFT code, 10 runs (108 to 109 atoms): 86 to 161 s each on 16 vCPUs (AMD EPYC, Intel Xeon).", "rev-vdW-DF2 single point on a slab in our DFT code, with a search for lower electronic states, 5 runs (108 to 109 atoms): 22 to 301 s each on 16 vCPUs (AMD EPYC, Intel Xeon).", "a search for a fragment's poses with the learned potential PET-MAD (85 atoms): 38 s on 16 vCPUs (Intel Xeon).", "a search for a fragment's poses among spectators with the learned potential PET-MAD (109 atoms): 1,311 s on 16 vCPUs (Intel Xeon).", "r²SCAN+rVV10 single point on a slab in our DFT code, with a search for lower electronic states, 3 runs (108 to 109 atoms): 187 to 353 s each on 16 vCPUs (AMD EPYC, Intel Xeon).", "optB88-vdW single point on a slab in our DFT code, with a search for lower electronic states, 3 runs (108 to 109 atoms): 59 to 134 s each on 16 vCPUs (AMD EPYC, Intel Xeon).", "RPBE single point on a slab in our DFT code, with a search for lower electronic states, 3 runs (108 to 109 atoms): 55 to 109 s each on 16 vCPUs (AMD EPYC, Intel Xeon).", "rev-vdW-DF2 force constants of an adsorbate by finite differences in our DFT code (109 atoms): 253 s on 16 vCPUs (Intel Xeon)."]}